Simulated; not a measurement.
{"defect": "a vacancy of Si", "place": "1.0 Å into the Si₀.₂₅Ge₀.₇₅ from interface 1, relaxed Si₀.₂₅Ge₀.₇₅(001) under SiO₂", "stack": "SiO₂ on relaxed Si₀.₂₅Ge₀.₇₅(001)", "series": ["the Si vacancy in a stack of SiO₂ on relaxed Si₀.₂₅Ge₀.₇₅(001), by its depth at interface 1, relaxed Si₀.₂₅Ge₀.₇₅(001) under SiO₂"], "model": "The clean cell has 212 atoms and is 11.2 × 11.2 Å in the plane. It repeats 18 Å of Si₀.₂₅Ge₀.₇₅ and 12 Å of amorphous SiO₂, with no vacuum. In the plane the Si₀.₂₅Ge₀.₇₅ has r²SCAN's lattice constant (a = 5.611 Å). The alloy is ordered, but its atoms that bond to the film's anions are all Si, and those that bear H are Ge. Its band edges are those of a 16-atom cell of another order, which in r²SCAN lay within 0.06 eV (about 10% of the gap) of the mean of six random 64-atom ones. The film is one small, fully bonded network of about 2.2 g/cm³, which stands in for the glass. The channel's atoms with one, two and three bonds to O number 5, 2 and 1 at interface 1, and 4, 3 and 2 at interface 2. The cell has the bonds of a model of SiO₂ on relaxed Si₀.₅Ge₀.₅(001). That is one of 48 networks that were annealed by switching bonds under a model of springs, with four H atoms on chosen sorts of site. The learned potential PET-MAD relaxed the lowest, and r²SCAN chose among eight for a low energy, a clean gap, a small field in the channel and a usual density. The cell was aged until 47 anneals and pushes with PET-MAD proposed nothing that r²SCAN put 0.01 eV lower. r²SCAN then relaxed its atoms and its period. A real interface has many local structures, and this is only one. The alloy's order has two planes of pure Ge and two of half Ge in turn, which a trend with depth will follow.", "method": "Plane-wave PAW DFT in our DFT code, with waves that fade out about a cutoff of 510 eV and end at 561, the one k-point (¼, ¼, ¼) and 0.01 eV of Gaussian smearing. The meta-GGA r²SCAN and the screened hybrid HSE06 each relaxed all the atoms, at a fixed lattice. The learned potential PET-MAD, which knows no charge, relaxed 74 starts near this site and proposed 32 forms. Rough neutral single points, and then the relaxed states' orbitals, suggested which charges could be stable with the Fermi level between about -1.6 and 2.5 eV on HSE06's scale below. No charge past ±4 was tried, nor past ±2 in a cell that differs from the clean one only by an O atom or an added H. r²SCAN relaxed the likeliest forms, and some that were built by rule, with the charge +2, +1, 0, −1, −2, −3 or −4. In each charge that it held, it also relaxed any new form among the lowest two that another learned potential found from those forms and 32 or more distortions. That search had two rounds, whose starts and forms are counted together, repeats included. The second had more and other distortions, and handed up to twice as many forms to r²SCAN. In the end each charge's Gaussian was moved across the layers from the defect's centre, by its fitted dipole over that charge and by 4 Å at most. The dipole was fitted again there, and that correction is the one used unless it gave a lower energy. The forms were then ranked again. HSE06 relaxed the lowest of them and further starts, with the charge +2, +1, 0, −1, −2, −3 or −4. Each charge's lowest state was then solved again, in every functional, with a free spin and a search for lower electronic states. A charge counts only if it stays at the defect. Its periodic images are removed by this study's own solution of Komsa and Pasquarello's model, with a Gaussian charge and a fitted dipole between layers of calculated permittivity, lined up at the far atoms. As a check, HSE06 relaxed each state again in a cell of twice the area, without that search. A layer's band edges are calculated apart, in the same functional on a k-mesh, and lined up by the potential at its inner atoms. They are the bulk material's, and lack a thin layer's confinement, though a monolayer's are those of the lone sheet. A crystal's have r²SCAN's shift from spin–orbit coupling, which nothing else has, and a glass's lie in the tails of its bands. No energy has vibrations or temperature.", "known_errors": "Against 10 measured levels of dangling bonds at Si and SiC under SiO₂, HSE06 was 0.58 eV off on average (28% of the gap). That failed our check, as it did no better between like cases than predicting no change. On Si its +1/0 levels were on average 0.31 eV too low (28%), and its 0/−1 levels 0.13 eV too high (12%). On SiC those of a C adatom over a second-layer C, which may not be the measured centre, were 2.01 eV too high (62%). Against 46 measured levels of main-group defects in bulk crystals, placed in the middle of such stacks' channels, HSE06 gave a value for 43, and was 0.13 eV off on average (7% of the gap). That missed our marks, but beat predicting no change between like cases. Against 24 measured levels of transition metals placed likewise, HSE06 was 0.18 eV off on average (13% of the gap). That passed our check. Against 9 measured levels in insulators, which are less surely assigned, HSE06 gave a value for 7, and was 0.54 eV off on average (8% of the insulator's calculated gap), mostly too low. That missed our marks, but beat predicting no change between like cases. Against 36 measured valence offsets at insulators, HSE06 was 0.73 eV off on average (36% of their size), mostly too low. That missed our marks, but beat predicting no change between like cases. HSE06's isotropic hyperfine couplings were a median of 22% from 9 measured ones. That missed our marks, but beat predicting no change between like cases. This stack's HSE06 barrier for electrons from Si₀.₂₅Ge₀.₇₅ into amorphous SiO₂, as a mean over its interfaces, is 0.81 eV (26%) under one laboratory's measurement. A 4×4 k-mesh moved r²SCAN's formation energies of seven defects by up to 0.03 eV (about 1%) in a stack on Si that is 12 Å wide, and a Si vacancy's by 0.18 eV (about 5%) in one of 11 Å. The search for forms had one round unless the method says two, and it can miss a lower one, above all in a glass. After one round, a harder search put some charge over 0.1 eV lower in r²SCAN in 18 of 70 random defects, by 0.55 eV on average (19% of those formation energies) and up to 1.3. After two, a third round did so in 8 of 50 others, by 0.47 eV on average (23% of those formation energies) and up to 1.0. A state with fewer than two unpaired electrons had our DFT code's light search for lower electronic states, and its standard one lowered none of 180 such states. In 139 defects, VASP's r²SCAN levels on the same structures differed by 0.02 eV on average (0.8% of the first layer's HSE06 gap).", "notes": ["In HSE06's charge −3 every held start rebonded, so that the defect left the site at which it was made, or spread into the glass. A level to a charge that stayed includes that rearrangement, which needn't be undone when the carrier returns.", "In r²SCAN charge 0 lies 0.75 eV lower, by its relaxation alone, once the defect has moved to a site nearby, which isn't counted here.", "In HSE06 these atoms have left their sites in the clean stack, by up to 2.1 Å: in charge +2, O183; in charge +1 and 0, Si128; in charge −1 and −2, O179. The energies and levels of such a charge include that rearrangement.", "In charge −2 the atoms ended in different forms in HSE06 and r²SCAN, so part of their difference is one of structure.", "In HSE06's charge +1 and 0 the defect's rebonding has left Si101 short of a bond, about 4 Å away and 1.2 Å into the Si₀.₂₅Ge₀.₇₅ from interface 1, relaxed Si₀.₂₅Ge₀.₇₅(001) under SiO₂. In HSE06's charge −3 the defect's rebonding has left Ge76 short of a bond, about 4 Å away and 5.0 Å into the Si₀.₂₅Ge₀.₇₅ from interface 1, relaxed Si₀.₂₅Ge₀.₇₅(001) under SiO₂. In HSE06's charge −3 the defect's rebonding has left Ge79 short of a bond, about 6 Å away and 5.0 Å into the Si₀.₂₅Ge₀.₇₅ from interface 1, relaxed Si₀.₂₅Ge₀.₇₅(001) under SiO₂. A carrier on such an atom counts as staying at the defect, but the place given doesn't follow it there.", "A cell of twice the area moves HSE06's energy of charge +2 by -0.17 eV and −3 by +0.15 eV, so the values aren't converged to better than that.", "At a level outside the gap of Si₀.₂₅Ge₀.₇₅, one of the two charges would in time give its carrier to those bands. It stays at the defect here, since this thin cell's gap is wider or its own atoms hold it."], "conventions": "Edges, levels and orbitals count from each functional's own valence edge of Si₀.₂₅Ge₀.₇₅, where that layer comes nearest to the defect. A formation energy has the Fermi level there, and exchanges atoms with Si. A solid element has its r²SCAN structure, a dense k-mesh, and no spin unless it's Cr, Mn, Fe, Co or Ni. Atoms keep their numbers in the clean stack. The near atoms' places count from the defect's centre, with z across the layers. Each is at its periodic image nearest that, so a bond may cross the cell's edge. An IAO charge is an atom's charge in our DFT code's intrinsic atomic orbitals. A distortion includes any shift of whole layers against each other, which so small a cell can exaggerate.", "the_site_in_the_clean_stack_in_HSE06": {"atoms": [{"atom": "Si98", "bonds_angstrom": ["O 1.670", "Si 2.372", "Si 2.391", "Ge 2.421"], "bond_angles_degrees": [100.2, 107.6, 108.7, 109.7, 114.9, 115.1], "iao_charge": 0.51}], "distances_between_its_neighbours_angstrom": [3.29, 3.33, 3.37, 3.65, 4.04, 4.06]}, "band_edges_eV": {"HSE06": {"Si₀.₂₅Ge₀.₇₅": {"valence": 0.0, "conduction": 0.83}, "amorphous SiO₂": {"valence": -4.35, "conduction": 3.12}}, "HISS": {"Si₀.₂₅Ge₀.₇₅": {"valence": 0.0, "conduction": 1.11}, "amorphous SiO₂": {"valence": -4.92, "conduction": 3.62}}, "TASK": {"Si₀.₂₅Ge₀.₇₅": {"valence": 0.0, "conduction": 0.82}, "amorphous SiO₂": {"valence": -4.1, "conduction": 4.4}}, "r²SCAN": {"Si₀.₂₅Ge₀.₇₅": {"valence": 0.0, "conduction": 0.48}, "amorphous SiO₂": {"valence": -3.72, "conduction": 2.64}}, "G₀W₀ from HSE06, in the bulk crystal, on HSE06's scale, with no like correction to the defect's levels": {"known_error": "G₀W₀'s edges aren't shown to be better than the hybrids'. It has no vertex terms or vibrations, its gap of Si is 1.41 eV, or 26% over the 1.12 measured at room temperature, and a start from r²SCAN made seven crystals' gaps 6 to 15% narrower.", "Si₀.₂₅Ge₀.₇₅": {"valence": -0.53, "conduction": 0.48}}}, "lowest held charges as the Fermi level rises through the gap of Si₀.₂₅Ge₀.₇₅": {"HSE06": ["0", "−1", "−2"], "HISS": ["0", "−1", "−2"], "TASK": ["0", "−1", "−2"], "r²SCAN": ["0", "−1", "−2"]}, "charge_transition_levels": [{"charges": "+2/+1", "eV": {"HSE06": -0.88, "HISS": -0.77}, "against Si₀.₂₅Ge₀.₇₅": {"under the valence edge": ["HSE06", "HISS"]}, "in_HSE06": {"both_charges_can_be_the_lowest": true, "mass_weighted_distortion_angstrom_root_u": 19.1, "note": "The two charges differ in their bonds, so the distortion and any relaxation energy include that rebonding, which may have a barrier.", "from the edges of Si₀.₂₅Ge₀.₇₅, eV": {"over_valence": -0.88, "under_conduction": 1.71}, "from the edges of amorphous SiO₂, eV": {"over_valence": 3.47, "under_conduction": 4.0}, "at the fixed atoms of charge +2": {"vertical_level_eV": -0.53, "relaxation_energy_eV": 0.35}, "eV in a cell of twice the area": -0.8}}, {"charges": "+1/0", "eV": {"HSE06": -0.38, "HISS": -0.15, "TASK": -0.55, "r²SCAN": -0.54}, "against Si₀.₂₅Ge₀.₇₅": {"under the valence edge": ["HSE06", "HISS", "TASK", "r²SCAN"]}, "in_HSE06": {"both_charges_can_be_the_lowest": true, "from the edges of Si₀.₂₅Ge₀.₇₅, eV": {"over_valence": -0.38, "under_conduction": 1.22}, "from the edges of amorphous SiO₂, eV": {"over_valence": 3.97, "under_conduction": 3.5}, "at the fixed atoms of charge +1": {"vertical_level_eV": 0.05, "relaxation_energy_eV": 0.43}, "eV in a cell of twice the area": -0.22}}, {"charges": "0/−1", "eV": {"HSE06": 0.26, "HISS": 0.24, "TASK": 0.07, "r²SCAN": 0.05}, "against Si₀.₂₅Ge₀.₇₅": {"in the gap": ["HSE06", "HISS", "TASK", "r²SCAN"]}, "in_HSE06": {"both_charges_can_be_the_lowest": true, "mass_weighted_distortion_angstrom_root_u": 14.2, "note": "The two charges differ in their bonds, so the distortion and any relaxation energy include that rebonding, which may have a barrier.", "from the edges of Si₀.₂₅Ge₀.₇₅, eV": {"over_valence": 0.26, "under_conduction": 0.57}, "from the edges of amorphous SiO₂, eV": {"over_valence": 4.62, "under_conduction": 2.85}, "at the fixed atoms of charge −1": {"vertical_level_eV": 0.0, "relaxation_energy_eV": 0.26}, "eV in a cell of twice the area": 0.15}}, {"charges": "−1/−2", "eV": {"HSE06": 0.69, "HISS": 1.03, "TASK": 0.67, "r²SCAN": 0.46}, "against Si₀.₂₅Ge₀.₇₅": {"in the gap": ["HSE06", "HISS", "TASK", "r²SCAN"]}, "in_HSE06": {"both_charges_can_be_the_lowest": true, "mass_weighted_distortion_angstrom_root_u": 3.0, "from the edges of Si₀.₂₅Ge₀.₇₅, eV": {"over_valence": 0.69, "under_conduction": 0.14}, "from the edges of amorphous SiO₂, eV": {"over_valence": 5.04, "under_conduction": 2.43}, "at the fixed atoms of charge −1": {"vertical_level_eV": 0.93, "relaxation_energy_eV": 0.24}, "at the fixed atoms of charge −2": {"vertical_level_eV": 0.5, "relaxation_energy_eV": 0.19}, "eV in a cell of twice the area": 0.85}}, {"charges": "−2/−3", "eV": {"HSE06": 2.1, "HISS": 2.73, "TASK": 2.23, "r²SCAN": 1.8}, "against Si₀.₂₅Ge₀.₇₅": {"over the conduction edge": ["HSE06", "HISS", "TASK", "r²SCAN"]}, "in_HSE06": {"both_charges_can_be_the_lowest": true, "mass_weighted_distortion_angstrom_root_u": 25.7, "note": "The two charges differ in their bonds, so the distortion and any relaxation energy include that rebonding, which may have a barrier.", "from the edges of Si₀.₂₅Ge₀.₇₅, eV": {"over_valence": 2.1, "under_conduction": -1.26}, "from the edges of amorphous SiO₂, eV": {"over_valence": 6.45, "under_conduction": 1.02}, "at the fixed atoms of charge −3": {"vertical_level_eV": 0.98}, "eV in a cell of twice the area": 2.13}}], "U = E(q+1) + E(q−1) − 2E(q), in eV, by q": {"+1": {"HSE06": 0.5, "HISS": 0.62}, "0": {"HSE06": 0.65, "HISS": 0.39, "TASK": 0.61, "r²SCAN": 0.59}, "−1": {"HSE06": 0.42, "HISS": 0.79, "TASK": 0.6, "r²SCAN": 0.41}}, "charge_states": [{"charge": "+2", "formation_energy_eV": {"HSE06": 3.8, "HISS": 3.88}, "in_HSE06": {"net_spin_moment_mu_B": 0, "atoms": [{"atom": "O189", "bonds_angstrom": {"Si133": 1.657, "Si128": 1.669}, "bond_angles_degrees": [114.7], "iao_charge": -0.93, "iao_charge_in_the_clean_stack": -0.91}, {"atom": "Si128", "bonds_angstrom": {"O179": 1.608, "O183": 1.628, "O189": 1.669, "Si117": 2.355}, "bond_angles_degrees": [91.6, 102.8, 107.9, 111.2, 111.6, 131.2], "iao_charge": 1.34, "iao_charge_in_the_clean_stack": 0.97}, {"atom": "Si90", "bonds_angstrom": {"Si97": 2.359, "Ge82": 2.37, "Ge81": 2.419}, "bond_angles_degrees": [98.3, 117.0, 134.8], "iao_charge": 0.17, "iao_charge_in_the_clean_stack": -0.08}, {"atom": "Ge95", "bonds_angstrom": {"Ge84": 2.421, "Si103": 2.452, "Ge85": 2.48}, "bond_angles_degrees": [110.3, 117.0, 120.2], "iao_charge": 0.12, "iao_charge_in_the_clean_stack": -0.13}, {"atom": "Si101", "bonds_angstrom": {"O212": 1.644, "O183": 1.653, "Si94": 2.344, "Ge93": 2.419}, "bond_angles_degrees": [95.6, 102.6, 108.6, 111.5, 117.0, 121.4], "iao_charge": 1.09, "iao_charge_in_the_clean_stack": 0.53}, {"atom": "Si117", "bonds_angstrom": {"O165": 1.596, "O155": 1.629, "O195": 1.634, "Si128": 2.355}, "bond_angles_degrees": [95.7, 101.9, 108.6, 110.4, 115.4, 122.2], "iao_charge": 1.39, "iao_charge_in_the_clean_stack": 1.82}, {"atom": "O183", "bonds_angstrom": {"Si128": 1.628, "Si101": 1.653}, "bond_angles_degrees": [144.0], "iao_charge": -0.9, "iao_charge_in_the_clean_stack": -0.92}], "distances_across_the_defect_angstrom": {"O189–Si128": 1.67, "O189–Si90": 3.6, "Si128–Si90": 3.87, "O189–Ge95": 3.96, "Si128–Ge95": 4.63, "Si90–Ge95": 4.78}, "new_bonds_angstrom": {"Si101–O183": 1.65, "Si117–Si128": 2.36, "Si128–O189": 1.67}, "broken_bonds_angstrom": {"Si101–Si128": 3.12, "Si117–O183": 3.64}, "largest_move_of_a_host_atom_angstrom": {"within 5 Å": 2.05, "beyond": 0.56}, "localised_orbitals": [{"eV": -0.42, "spin": "both", "filling": 0.0, "share_on_the_near_atoms": 0.61, "largest_shares": {"Si90": 0.34, "Ge95": 0.09}}, {"eV": -0.35, "spin": "both", "filling": 0.0, "share_on_the_near_atoms": 0.53, "largest_shares": {"Ge95": 0.35, "Si90": 0.07}}], "included_correction_for_periodic_images_eV": 0.09, "near_atoms_angstrom": {"O189": [-0.48, -0.06, 1.4], "Si128": [0.45, -1.42, 1.65], "O183": [1.47, -1.7, 0.42], "Ge95": [1.57, 1.86, -1.4], "Si90": [-1.64, -1.67, -1.6], "Si133": [-1.73, 0.14, 2.46], "O179": [1.44, -1.23, 2.9], "Si101": [2.75, -2.61, -0.08], "Si117": [-1.43, -2.63, 2.41], "O155": [-2.32, -1.32, 2.79], "Ge81": [-2.85, 0.14, -2.65], "Ge85": [2.75, 0.15, -2.76], "Ge82": [0.05, -2.73, -2.88], "Ge84": [-0.19, 2.9, -2.7], "Si97": [-2.24, -3.51, -0.24], "O193": [1.36, 1.2, 3.78], "Si119": [2.3, -0.1, 3.67], "Si103": [2.94, 3.2, 0.13], "O195": [-2.42, -3.43, 1.38], "Si94": [4.13, -1.29, -1.43], "Ge93": [1.44, -4.16, -1.4], "O212": [3.78, -3.15, 1.08], "O165": [-1.03, -3.43, 3.73]}}, "change of HSE06's formation energy in a cell of twice the area, eV": -0.17}, {"charge": "+1", "formation_energy_eV": {"HSE06": 2.91, "HISS": 3.11, "r²SCAN": 3.01}, "in_HSE06": {"net_spin_moment_mu_B": 1, "atoms": [{"atom": "O189", "bonds_angstrom": {"Si133": 1.626, "Si128": 1.636}, "bond_angles_degrees": [129.2], "iao_charge": -0.92, "iao_charge_in_the_clean_stack": -0.91}, {"atom": "Si128", "bonds_angstrom": {"O183": 1.635, "O189": 1.636, "O179": 1.658, "Si90": 2.475}, "bond_angles_degrees": [95.0, 98.1, 98.1, 107.8, 109.5, 143.9], "iao_charge": 1.38, "iao_charge_in_the_clean_stack": 0.97}, {"atom": "Si90", "bonds_angstrom": {"Ge82": 2.408, "Si97": 2.425, "Si128": 2.475, "Ge81": 2.516}, "bond_angles_degrees": [93.8, 94.7, 105.0, 115.7, 116.3, 126.7], "iao_charge": -0.06, "iao_charge_in_the_clean_stack": -0.08}, {"atom": "Ge95", "bonds_angstrom": {"Ge84": 2.415, "Si103": 2.417, "Ge85": 2.49}, "bond_angles_degrees": [107.2, 109.6, 111.4], "iao_charge": -0.09, "iao_charge_in_the_clean_stack": -0.13}, {"atom": "Si101", "bonds_angstrom": {"O212": 1.61, "Si94": 2.304, "Ge93": 2.418}, "bond_angles_degrees": [108.2, 120.5, 126.4], "iao_charge": 0.83, "iao_charge_in_the_clean_stack": 0.53}], "distances_across_the_defect_angstrom": {"O189–Si128": 1.64, "Si128–Si90": 2.48, "O189–Si90": 3.15, "Si128–Ge95": 3.65, "O189–Ge95": 3.97, "Si90–Ge95": 4.02}, "new_bonds_angstrom": {"Si90–Si128": 2.48, "Si128–O189": 1.64}, "broken_bonds_angstrom": {"Si101–Si128": 3.96}, "largest_move_of_a_host_atom_angstrom": {"within 5 Å": 1.51, "beyond": 0.62}, "hirshfeld_spins": {"Ge95": 0.47}, "hyperfine_couplings_MHz": [{"atom": "Ge95", "isotope": "Ge-73", "isotropic": -90.4, "principal_values": [-138.1, -67.0, -66.1]}, {"atom": "Si90", "isotope": "Si-29", "isotropic": -48.1, "principal_values": [-52.4, -46.7, -45.3]}, {"atom": "Ge79", "isotope": "Ge-73", "isotropic": -13.1, "principal_values": [-18.2, -10.8, -10.4]}, {"atom": "Si103", "isotope": "Si-29", "isotropic": 10.0, "principal_values": [-1.5, 14.6, 16.8]}], "localised_orbitals": [{"eV": 0.06, "spin": "down", "filling": 0.0, "share_on_the_near_atoms": 0.56, "largest_shares": {"Ge95": 0.34, "Si103": 0.06}}], "included_correction_for_periodic_images_eV": 0.03, "near_atoms_angstrom": {"Si128": [0.04, -0.83, 0.99], "O189": [-1.03, 0.27, 1.55], "Si90": [-1.13, -1.41, -1.12], "O179": [1.53, -0.55, 1.66], "Ge95": [1.41, 1.71, -1.24], "O183": [-0.28, -2.26, 1.72], "Si133": [-2.11, 0.13, 2.75], "Ge81": [-2.61, 0.1, -2.48], "Si119": [2.08, -0.06, 3.15], "Ge82": [0.15, -2.65, -2.74], "Ge85": [2.78, 0.23, -2.69], "O193": [1.09, 1.13, 3.58], "Ge84": [-0.09, 2.95, -2.68], "Si97": [-2.2, -3.37, -0.18], "Si117": [-1.61, -2.7, 2.54], "O155": [-2.44, -1.41, 3.04], "Si103": [2.86, 3.19, 0.01], "Si101": [3.22, -2.84, -0.24], "Ge93": [1.48, -4.14, -1.3], "Si94": [4.27, -1.14, -1.4], "O212": [4.2, -3.33, 0.93]}}, "change of HSE06's formation energy in a cell of twice the area, eV": -0.1, "higher_forms_without_the_electronic_search": {"HSE06": [{"eV_higher": 0.08, "net_spin_moment_mu_B": 1, "new_bonds_angstrom": {"Si90–O183": 1.68, "Si117–Si128": 2.35, "Si128–O189": 1.64}, "broken_bonds_angstrom": {"Si101–Si128": 4.12, "Si117–O183": 3.41}}, {"eV_higher": 0.23, "net_spin_moment_mu_B": 1, "new_bonds_angstrom": {"Si101–O183": 1.65, "Si117–Si128": 2.35, "Si128–O189": 1.67}, "broken_bonds_angstrom": {"Si101–Si128": 3.12, "Si117–O183": 3.64}}], "r²SCAN": [{"eV_higher": 0.15, "net_spin_moment_mu_B": 1, "new_bonds_angstrom": {"Si90–O183": 1.69, "Si117–Si128": 2.35, "Si128–O189": 1.65}, "broken_bonds_angstrom": {"Si101–Si128": 4.08, "Si117–O183": 3.42}}, {"eV_higher": 0.22, "net_spin_moment_mu_B": 1, "new_bonds_angstrom": {"Si90–O189": 1.7}}]}}, {"charge": "0", "formation_energy_eV": {"HSE06": 2.53, "HISS": 2.96, "r²SCAN": 2.47}, "in_HSE06": {"net_spin_moment_mu_B": 0, "atoms": [{"atom": "O189", "bonds_angstrom": {"Si133": 1.618, "Si128": 1.647}, "bond_angles_degrees": [130.6], "iao_charge": -0.92, "iao_charge_in_the_clean_stack": -0.91}, {"atom": "Si128", "bonds_angstrom": {"O189": 1.647, "O183": 1.678, "O179": 1.684, "Si90": 2.495}, "bond_angles_degrees": [88.5, 93.0, 99.9, 104.4, 108.8, 149.9], "iao_charge": 1.32, "iao_charge_in_the_clean_stack": 0.97}, {"atom": "Si90", "bonds_angstrom": {"Si97": 2.405, "Ge82": 2.409, "Si128": 2.495, "Ge81": 2.498}, "bond_angles_degrees": [94.4, 99.3, 105.0, 114.3, 117.0, 123.3], "iao_charge": -0.05, "iao_charge_in_the_clean_stack": -0.08}, {"atom": "Ge95", "bonds_angstrom": {"Si103": 2.448, "Ge84": 2.472, "Ge85": 2.538}, "bond_angles_degrees": [97.4, 100.7, 101.0], "iao_charge": -0.22, "iao_charge_in_the_clean_stack": -0.13}, {"atom": "Si101", "bonds_angstrom": {"O212": 1.613, "Si94": 2.304, "Ge93": 2.421}, "bond_angles_degrees": [108.3, 120.6, 126.5], "iao_charge": 0.82, "iao_charge_in_the_clean_stack": 0.53}], "distances_across_the_defect_angstrom": {"O189–Si128": 1.65, "Si128–Si90": 2.5, "Si128–Ge95": 2.99, "O189–Si90": 3.22, "O189–Ge95": 3.48, "Si90–Ge95": 3.75}, "new_bonds_angstrom": {"Si90–Si128": 2.5, "Si128–O189": 1.65}, "broken_bonds_angstrom": {"Si101–Si128": 3.98}, "largest_move_of_a_host_atom_angstrom": {"within 5 Å": 1.58, "beyond": 0.64}, "included_correction_for_periodic_images_eV": 0.0, "near_atoms_angstrom": {"Si128": [0.1, -0.66, 0.86], "O189": [-1.0, 0.38, 1.52], "Ge95": [1.22, 1.44, -0.94], "Si90": [-1.19, -1.43, -1.13], "O179": [1.56, -0.49, 1.68], "O183": [-0.24, -2.13, 1.6], "Si133": [-2.07, 0.17, 2.71], "Ge81": [-2.64, 0.07, -2.5], "Ge85": [2.72, 0.25, -2.61], "Si119": [2.09, -0.02, 3.15], "Ge82": [0.13, -2.65, -2.74], "Ge84": [-0.03, 2.83, -2.56], "Si117": [-1.51, -2.63, 2.45], "O193": [1.12, 1.19, 3.62], "O155": [-2.38, -1.37, 2.98], "Si97": [-2.22, -3.39, -0.2], "Si103": [2.77, 3.1, -0.03], "Si101": [3.22, -2.86, -0.26], "Ge93": [1.46, -4.15, -1.3], "Si94": [4.26, -1.15, -1.41], "O212": [4.21, -3.36, 0.91]}}, "change of HSE06's formation energy in a cell of twice the area, eV": 0.07, "higher_forms_without_the_electronic_search": {"HSE06": [{"eV_higher": 0.2, "net_spin_moment_mu_B": 0, "new_bonds_angstrom": {"Si90–O189": 1.7}}, {"eV_higher": 0.29, "net_spin_moment_mu_B": 0, "new_bonds_angstrom": {"Si101–O179": 1.65, "Si119–Si128": 2.34, "Si128–O189": 1.66}, "broken_bonds_angstrom": {"Si101–Si128": 3.1, "Si119–O179": 3.17}}], "r²SCAN": [{"eV_higher": 0.17, "net_spin_moment_mu_B": 0, "new_bonds_angstrom": {"Si90–O189": 1.7}}, {"eV_higher": 0.22, "net_spin_moment_mu_B": 0, "new_bonds_angstrom": {"Si101–O179": 1.65, "Si119–Si128": 2.34, "Si128–O189": 1.66}, "broken_bonds_angstrom": {"Si101–Si128": 3.1, "Si119–O179": 3.17}}, {"eV_higher": 0.4, "net_spin_moment_mu_B": 0, "new_bonds_angstrom": {"Si128–O189": 1.68}}, {"eV_higher": 0.46, "net_spin_moment_mu_B": 0, "new_bonds_angstrom": {"Si101–O183": 1.65, "Si117–Si128": 2.35, "Si128–O189": 1.67}, "broken_bonds_angstrom": {"Si101–Si128": 3.15, "Si117–O183": 3.62}}, {"eV_higher": 0.53, "net_spin_moment_mu_B": 0, "new_bonds_angstrom": {"Si90–O183": 1.68, "Si117–Si128": 2.34, "Si128–O189": 1.65}, "broken_bonds_angstrom": {"Si101–Si128": 4.08, "Si117–O183": 3.34}}]}}, {"charge": "−1", "formation_energy_eV": {"HSE06": 2.79, "HISS": 3.2, "r²SCAN": 2.52}, "in_HSE06": {"net_spin_moment_mu_B": 1, "atoms": [{"atom": "O189", "bonds_angstrom": {"Si133": 1.631, "Si128": 1.66}, "bond_angles_degrees": [124.5], "iao_charge": -0.91, "iao_charge_in_the_clean_stack": -0.91}, {"atom": "Si128", "bonds_angstrom": {"O179": 1.615, "O183": 1.627, "O189": 1.66, "Si119": 2.337}, "bond_angles_degrees": [102.0, 103.2, 104.3, 104.4, 121.6, 123.0], "iao_charge": 1.36, "iao_charge_in_the_clean_stack": 0.97}, {"atom": "Si90", "bonds_angstrom": {"Si97": 2.377, "Ge82": 2.393, "Ge81": 2.433}, "bond_angles_degrees": [94.9, 111.2, 126.6], "iao_charge": -0.04, "iao_charge_in_the_clean_stack": -0.08}, {"atom": "Ge95", "bonds_angstrom": {"Ge84": 2.47, "Si103": 2.492, "Ge85": 2.552}, "bond_angles_degrees": [97.1, 101.1, 101.8], "iao_charge": -0.26, "iao_charge_in_the_clean_stack": -0.13}, {"atom": "Si101", "bonds_angstrom": {"O179": 1.649, "O212": 1.654, "Si94": 2.32, "Ge93": 2.438}, "bond_angles_degrees": [102.0, 105.7, 106.9, 110.7, 111.2, 119.0], "iao_charge": 1.05, "iao_charge_in_the_clean_stack": 0.53}, {"atom": "Si119", "bonds_angstrom": {"O171": 1.627, "O150": 1.629, "O193": 1.629, "Si128": 2.337}, "bond_angles_degrees": [102.6, 108.1, 109.1, 110.8, 111.0, 115.0], "iao_charge": 1.39, "iao_charge_in_the_clean_stack": 1.84}, {"atom": "O179", "bonds_angstrom": {"Si128": 1.615, "Si101": 1.649}, "bond_angles_degrees": [145.0], "iao_charge": -0.9, "iao_charge_in_the_clean_stack": -0.92}], "distances_across_the_defect_angstrom": {"O189–Si128": 1.66, "O189–Ge95": 3.3, "O189–Si90": 3.44, "Si128–Ge95": 3.74, "Si128–Si90": 3.89, "Si90–Ge95": 3.97}, "new_bonds_angstrom": {"Si101–O179": 1.65, "Si119–Si128": 2.34, "Si128–O189": 1.66}, "broken_bonds_angstrom": {"Si101–Si128": 3.11, "Si119–O179": 3.15}, "largest_move_of_a_host_atom_angstrom": {"within 5 Å": 2.03, "beyond": 0.6}, "hirshfeld_spins": {"Si90": 0.53}, "hyperfine_couplings_MHz": [{"atom": "Si90", "isotope": "Si-29", "isotropic": -276.1, "principal_values": [-406.9, -212.2, -209.3]}, {"atom": "Ge95", "isotope": "Ge-73", "isotropic": -36.6, "principal_values": [-37.7, -37.0, -35.2]}, {"atom": "Ge74", "isotope": "Ge-73", "isotropic": -22.9, "principal_values": [-26.8, -21.1, -20.6]}, {"atom": "Ge73", "isotope": "Ge-73", "isotropic": -20.2, "principal_values": [-24.0, -18.6, -18.0]}], "localised_orbitals": [{"eV": -0.38, "spin": "up", "filling": 1.0, "share_on_the_near_atoms": 0.46, "largest_shares": {"Si90": 0.21, "Ge95": 0.07, "Ge73": 0.04, "Ge74": 0.04}}, {"eV": -0.07, "spin": "down", "filling": 1.0, "share_on_the_near_atoms": 0.49, "largest_shares": {"Ge95": 0.31, "Si103": 0.07, "Si96": 0.05, "Ge84": 0.05}}, {"eV": 0.01, "spin": "up", "filling": 1.0, "share_on_the_near_atoms": 0.46, "largest_shares": {"Ge95": 0.26, "Si103": 0.08, "Si90": 0.07, "Si96": 0.05}}, {"eV": 1.05, "spin": "down", "filling": 0.0, "share_on_the_near_atoms": 0.57, "largest_shares": {"Si90": 0.37, "Si97": 0.06}}], "included_correction_for_periodic_images_eV": 0.03, "near_atoms_angstrom": {"O189": [-0.34, 0.02, 1.53], "Ge95": [1.23, 1.48, -0.98], "Si128": [0.89, -1.08, 1.72], "O179": [1.94, -1.39, 0.53], "Si90": [-1.41, -1.46, -1.39], "Si133": [-1.65, 0.11, 2.49], "O183": [0.08, -2.47, 1.92], "O155": [-2.2, -1.36, 2.8], "Ge81": [-2.76, 0.13, -2.65], "Ge85": [2.74, 0.29, -2.67], "Ge82": [0.1, -2.64, -2.82], "Si101": [2.94, -2.52, -0.12], "Ge84": [0.02, 2.9, -2.6], "Si117": [-1.42, -2.74, 2.48], "Si119": [2.2, -0.11, 3.4], "Si97": [-2.19, -3.41, -0.27], "Si103": [2.82, 3.11, 0.03], "O193": [1.35, 1.22, 3.79], "Ge93": [1.51, -4.05, -1.36], "O150": [3.67, 0.29, 2.83], "Si94": [4.23, -1.25, -1.57], "O212": [3.97, -3.13, 1.02], "O171": [2.38, -1.01, 4.74]}}, "change of HSE06's formation energy in a cell of twice the area, eV": -0.04, "higher_forms_without_the_electronic_search": {"HSE06": [{"eV_higher": 0.03, "net_spin_moment_mu_B": 1, "new_bonds_angstrom": {"Si90–Si128": 2.5, "Si128–O189": 1.66}, "broken_bonds_angstrom": {"Si101–Si128": 3.67}}], "r²SCAN": [{"eV_higher": 0.1, "net_spin_moment_mu_B": 1, "new_bonds_angstrom": {"Si128–O189": 1.68}}, {"eV_higher": 0.2, "net_spin_moment_mu_B": 1, "new_bonds_angstrom": {"Si101–O183": 1.66, "Si117–Si128": 2.35, "Si128–O189": 1.67}, "broken_bonds_angstrom": {"Si101–Si128": 3.15, "Si117–O183": 3.61}}, {"eV_higher": 0.39, "net_spin_moment_mu_B": 1, "new_bonds_angstrom": {"Si90–Si128": 2.57, "Si90–O189": 1.74}}, {"eV_higher": 0.44, "net_spin_moment_mu_B": 1, "new_bonds_angstrom": {"Si90–O189": 1.7}}]}}, {"charge": "−2", "formation_energy_eV": {"HSE06": 3.48, "HISS": 4.22, "r²SCAN": 2.98}, "in_HSE06": {"net_spin_moment_mu_B": 0, "atoms": [{"atom": "O189", "bonds_angstrom": {"Si133": 1.625, "Si128": 1.658}, "bond_angles_degrees": [126.3], "iao_charge": -0.91, "iao_charge_in_the_clean_stack": -0.91}, {"atom": "Si128", "bonds_angstrom": {"O179": 1.614, "O183": 1.624, "O189": 1.658, "Si119": 2.332}, "bond_angles_degrees": [100.3, 103.1, 103.6, 104.8, 122.1, 124.8], "iao_charge": 1.36, "iao_charge_in_the_clean_stack": 0.97}, {"atom": "Si90", "bonds_angstrom": {"Si97": 2.377, "Ge82": 2.407, "Ge81": 2.443}, "bond_angles_degrees": [88.2, 104.0, 114.5], "iao_charge": -0.26, "iao_charge_in_the_clean_stack": -0.08}, {"atom": "Ge95", "bonds_angstrom": {"Ge84": 2.478, "Si103": 2.503, "Ge85": 2.56}, "bond_angles_degrees": [96.6, 101.2, 101.6], "iao_charge": -0.23, "iao_charge_in_the_clean_stack": -0.13}, {"atom": "Si101", "bonds_angstrom": {"O179": 1.65, "O212": 1.659, "Si94": 2.318, "Ge93": 2.441}, "bond_angles_degrees": [101.8, 106.8, 107.0, 110.0, 110.6, 119.3], "iao_charge": 1.04, "iao_charge_in_the_clean_stack": 0.53}, {"atom": "Si119", "bonds_angstrom": {"O150": 1.627, "O193": 1.633, "O171": 1.635, "Si128": 2.332}, "bond_angles_degrees": [102.5, 106.9, 108.5, 111.1, 111.8, 115.8], "iao_charge": 1.38, "iao_charge_in_the_clean_stack": 1.84}, {"atom": "O179", "bonds_angstrom": {"Si128": 1.614, "Si101": 1.65}, "bond_angles_degrees": [145.4], "iao_charge": -0.9, "iao_charge_in_the_clean_stack": -0.92}], "distances_across_the_defect_angstrom": {"O189–Si128": 1.66, "O189–Si90": 3.27, "O189–Ge95": 3.32, "Si128–Si90": 3.63, "Si90–Ge95": 3.67, "Si128–Ge95": 3.71}, "new_bonds_angstrom": {"Si101–O179": 1.65, "Si119–Si128": 2.33, "Si128–O189": 1.66}, "broken_bonds_angstrom": {"Si101–Si128": 3.12, "Si119–O179": 3.13}, "largest_move_of_a_host_atom_angstrom": {"within 5 Å": 2.0, "beyond": 0.59}, "localised_orbitals": [{"eV": 0.03, "spin": "both", "filling": 1.0, "share_on_the_near_atoms": 0.54, "largest_shares": {"Ge95": 0.19, "Si90": 0.15, "Ge84": 0.04, "Si103": 0.04}}, {"eV": 0.53, "spin": "both", "filling": 1.0, "share_on_the_near_atoms": 0.54, "largest_shares": {"Si90": 0.23, "Ge95": 0.13, "Si97": 0.06, "Si103": 0.06}}], "included_correction_for_periodic_images_eV": 0.11, "near_atoms_angstrom": {"O189": [-0.29, 0.08, 1.63], "Si90": [-1.22, -1.27, -1.2], "Ge95": [1.22, 1.47, -0.97], "Si128": [0.92, -1.06, 1.73], "O179": [1.97, -1.37, 0.55], "Si133": [-1.63, 0.13, 2.55], "O183": [0.1, -2.45, 1.95], "Ge81": [-2.72, 0.04, -2.61], "Ge82": [0.03, -2.6, -2.77], "Ge85": [2.72, 0.28, -2.67], "O155": [-2.17, -1.35, 2.84], "Si101": [2.94, -2.52, -0.13], "Ge84": [0.0, 2.88, -2.6], "Si117": [-1.42, -2.72, 2.44], "Si97": [-2.16, -3.28, -0.36], "Si119": [2.23, -0.11, 3.41], "Si103": [2.83, 3.12, 0.02], "O193": [1.36, 1.2, 3.84], "Ge93": [1.49, -4.04, -1.37], "O150": [3.7, 0.32, 2.85], "Si94": [4.23, -1.25, -1.58], "O212": [3.98, -3.14, 1.01], "O171": [2.43, -1.02, 4.75]}}, "change of HSE06's formation energy in a cell of twice the area, eV": 0.12, "higher_forms_without_the_electronic_search": {"r²SCAN": [{"eV_higher": 0.12, "net_spin_moment_mu_B": 0, "new_bonds_angstrom": {"Si90–Si128": 2.53, "Si90–O189": 1.74}}, {"eV_higher": 0.15, "net_spin_moment_mu_B": 0, "new_bonds_angstrom": {"Si101–O183": 1.65, "Si117–Si128": 2.34, "Si128–O189": 1.67}, "broken_bonds_angstrom": {"Si101–Si128": 3.16, "Si117–O183": 3.63}}]}}, {"charge": "−3", "formation_energy_eV": {"HSE06": 5.58, "HISS": 6.96, "r²SCAN": 4.79}, "in_HSE06": {"net_spin_moment_mu_B": 1, "atoms": [{"atom": "O189", "bonds_angstrom": {"Si133": 1.581, "Ge95": 1.875}, "bond_angles_degrees": [148.6], "iao_charge": -0.9, "iao_charge_in_the_clean_stack": -0.91}, {"atom": "Si128", "bonds_angstrom": {"O179": 1.634, "O183": 1.65, "Si101": 2.37, "Ge95": 2.461}, "bond_angles_degrees": [98.4, 101.3, 104.1, 112.4, 118.2, 120.8], "iao_charge": 0.96, "iao_charge_in_the_clean_stack": 0.97}, {"atom": "Si90", "bonds_angstrom": {"Si97": 2.416, "Ge81": 2.424, "Ge82": 2.43, "Ge95": 2.475}, "bond_angles_degrees": [92.1, 99.0, 108.1, 110.9, 120.2, 125.6], "iao_charge": -0.07, "iao_charge_in_the_clean_stack": -0.08}, {"atom": "Ge95", "bonds_angstrom": {"O189": 1.875, "Si128": 2.461, "Si90": 2.475, "Ge84": 2.619}, "bond_angles_degrees": [93.3, 98.8, 102.2, 107.6, 115.9, 134.2], "iao_charge": 0.28, "iao_charge_in_the_clean_stack": -0.13}, {"atom": "Ge76", "bonds_angstrom": {"Si66": 2.458, "Ge67": 2.52, "Ge81": 2.532}, "bond_angles_degrees": [98.2, 98.7, 101.8], "iao_charge": -0.17, "iao_charge_in_the_clean_stack": -0.02}, {"atom": "Ge84", "bonds_angstrom": {"Si92": 2.6, "Si103": 2.605, "Ge95": 2.619}, "bond_angles_degrees": [99.2, 107.3, 109.1], "iao_charge": -0.06, "iao_charge_in_the_clean_stack": -0.01}, {"atom": "Ge79", "bonds_angstrom": {"Si68": 2.475, "Ge71": 2.493, "Ge87": 2.507}, "bond_angles_degrees": [98.3, 99.8, 99.8], "iao_charge": -0.15, "iao_charge_in_the_clean_stack": -0.02}, {"atom": "Ge85", "bonds_angstrom": {"Si94": 2.447, "Ge80": 2.47, "Ge77": 2.478}, "bond_angles_degrees": [97.5, 99.8, 102.0], "iao_charge": -0.21, "iao_charge_in_the_clean_stack": -0.02}], "distances_across_the_defect_angstrom": {"O189–Ge95": 1.87, "Si128–Ge95": 2.46, "Si90–Ge95": 2.48, "O189–Si128": 3.31, "O189–Si90": 3.41, "Si128–Si90": 3.59}, "new_bonds_angstrom": {"Ge84–Si103": 2.6, "Si90–Ge95": 2.48, "Ge95–Si128": 2.46, "Ge95–O189": 1.87}, "broken_bonds_angstrom": {"Ge76–Ge84": 3.07, "Ge79–Ge84": 2.98, "Ge85–Ge95": 3.62, "Ge95–Si103": 3.98}, "largest_move_of_a_host_atom_angstrom": {"within 5 Å": 2.2, "beyond": 0.39}, "hirshfeld_spins": {"Ge84": 0.23, "Si92": 0.07, "Ge85": 0.07, "Ge79": 0.06}, "hyperfine_couplings_MHz": [{"atom": "Ge84", "isotope": "Ge-73", "isotropic": -378.3, "principal_values": [-395.2, -370.8, -369.0]}, {"atom": "Si103", "isotope": "Si-29", "isotropic": -102.4, "principal_values": [-115.0, -96.5, -95.7]}, {"atom": "Ge85", "isotope": "Ge-73", "isotropic": -79.8, "principal_values": [-84.4, -78.1, -76.8]}, {"atom": "Ge79", "isotope": "Ge-73", "isotropic": -74.4, "principal_values": [-78.3, -73.5, -71.4]}], "localised_orbitals": [{"eV": 1.01, "spin": "up", "filling": 1.0, "share_on_the_near_atoms": 0.36, "largest_shares": {"Ge84": 0.18, "Ge85": 0.07, "Ge79": 0.07, "Si92": 0.06}}], "included_correction_for_periodic_images_eV": 0.17, "near_atoms_angstrom": {"Ge95": [-0.06, 0.28, -0.2], "O189": [-1.23, 0.77, 1.18], "Si128": [1.24, -1.44, 0.99], "Si90": [-1.39, -1.39, -1.45], "O183": [-0.02, -2.39, 1.48], "Ge84": [0.57, 2.46, -1.52], "Si133": [-2.07, 0.35, 2.45], "O179": [1.91, -1.04, 2.43], "O155": [-2.13, -1.22, 2.72], "Si117": [-1.4, -2.58, 2.29], "Ge85": [2.61, 0.26, -2.65], "Ge81": [-2.74, 0.12, -2.78], "Ge82": [0.12, -2.67, -2.85], "Si101": [2.93, -2.67, -0.11], "O193": [1.21, 1.15, 3.65], "Si97": [-2.2, -3.38, -0.34], "Si103": [2.59, 3.25, -0.07], "Si119": [2.38, 0.04, 3.5], "Ge76": [-1.09, 1.63, -3.97], "Si92": [-1.39, 4.13, -1.23], "Si94": [4.15, -1.27, -1.53], "Ge77": [1.47, -1.23, -4.26], "Si66": [-0.04, 0.08, -5.57], "Ge79": [1.2, 4.0, -3.99], "Ge80": [4.16, 1.34, -4.24], "Ge67": [-2.68, 2.77, -5.56], "Ge71": [2.79, 2.88, -5.55], "Ge87": [2.81, -5.64, -2.9], "Si68": [0.08, -5.68, -5.57]}}, "change of HSE06's formation energy in a cell of twice the area, eV": 0.15}], "charges_tried_and_not_held": {"HSE06": {"−4": "an electron lay in the stack's own empty states, wholly or in part"}, "TASK": {"+2": "a hole lay in the stack's own filled states, wholly or in part"}, "r²SCAN": {"+2": "a hole lay in the stack's own filled states, wholly or in part", "−4": "an electron lay in the stack's own empty states, wholly or in part"}}, "agreement_of_the_functionals": {"formation_energies_of_one_sign": "6 of 6"}, "run_times": ["r²SCAN relaxation in our DFT code (212 atoms): 55 s on 16 vCPUs (AMD EPYC).", "search of the defect's forms with the learned potential PET-MAD, 2 runs (211 atoms): 264 to 273 s each on 16 vCPUs (Intel Xeon).", "r²SCAN single point with a search for lower states in our DFT code (212 atoms): 140 s on 16 vCPUs (AMD EPYC).", "r²SCAN rough single points on the proposed forms in our DFT code, 9 runs (211 atoms): 39 to 214 s each on 16 vCPUs (AMD EPYC, AMD EPYC 9755, Intel Xeon, Intel Xeon 6975P-C).", "r²SCAN relaxation in our DFT code, 70 runs (211 to 212 atoms): 12 to 37 s each on one H100.", "relaxations with a learned potential, and not DFT, 12 runs (211 atoms): 7 to 17 s each on one shared H100.", "r²SCAN single point with a search for lower states in our DFT code, 13 runs (211 atoms): 14 to 38 s each on one H100.", "HSE06 relaxation in our DFT code (212 atoms): 328 s on 16 vCPUs (AMD EPYC).", "HSE06 single point with a search for lower states in our DFT code (212 atoms): 38 s on one H200.", "HSE06 relaxation in our DFT code, 19 runs (211 to 423 atoms): 19 to 129 s each on one H100.", "HSE06 single point with a search for lower states in our DFT code, 13 runs (211 atoms): 37 to 95 s each on one H100.", "HISS single point with a search for lower states in our DFT code, 7 runs (211 to 212 atoms): 52 to 81 s each on one H100.", "TASK single point with a search for lower states in our DFT code, 6 runs (211 atoms): 14 to 28 s each on one H100.", "TASK single point with a search for lower states in our DFT code (212 atoms): 139 s on 16 vCPUs (AMD EPYC).", "HSE06 relaxation in our DFT code (424 atoms): 44 s on one H200."]}